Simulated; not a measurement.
{"formula": "RbFeNpN3", "space_group": "P-1", "property": "Mössbauer parameters", "of": {"nucleus": "237Np"}, "method": {"name": "r²SCAN", "program": "dft", "known_error": "In our tests its isomer shifts missed 6 measured ones by 6 mm/s on average, of a range of 92."}, "notes": ["The parameters are for atoms at rest. They are calculated with harder PAW data than usual. Velocities are for the γ ray of 59.54 keV. The coupling is eQVzz, for the ground level's tabulated quadrupole moment Q of +3886 mb (Stone, IAEA, INDC(NDS)-0833, 2021).", "The isomer shift is against NpAl₂, from the density at the nucleus by a straight line that is fitted to the measured shifts of 6 sites. So few sites, of which only one is in a metal, make the known error itself unsure. The one of Np(VI) was missed by 16 mm/s when it was left out of the fit. We haven't compared this nucleus's calculated couplings with measured ones.", "Spin–orbit coupling is left out, which can move the gradients at and beside Np. In our tests it moved some heavy elements' by next to nothing, and Bi's in Bi₂Se₃ by over half.", "The gradients are those of the magnetic state, whose order, uneven filling of the orbitals or slight distortion can give a site a gradient or an asymmetry that the structure's symmetry forbids.", "The remaining notes are on the crystal's structure and ground state.", "A partly filled 5f shell has several states in r²SCAN, and a calculation can end in one that is up to 0.1 eV per atom above the lowest, with another gap and another ranking of the magnetic orders. An order of the 5f electrons can distort a crystal far more here than it really does: in our tests it strained a cubic one by 3.5%.", "The ground state's moments on neptunium are the spins alone, without the orbital moments that spin–orbit coupling brings. The real moments on neptunium, and their order, may be quite different, or they may vanish.", "r²SCAN puts the filled 5f levels of neptunium too high and the empty ones too low, so the real gap may be much wider than r²SCAN's.", "r²SCAN can choose the wrong magnetic order, or give one to a crystal that really has none."], "values": {"sites": {"Np": {"isomer_shift_mm_per_s": -24, "quadrupole_coupling_mm_per_s": null}}}, "structure": {"cell": {"a": 3.488, "b": 7.984, "c": 8.316, "alpha": 73.41, "beta": 89.02, "gamma": 86.88}, "sites": [["Rb", "2i", 0.2354, 0.2021, 0.2724], ["Fe", "2i", 0.2284, 0.0845, 0.9041], ["Np", "2i", 0.2709, 0.6599, 0.3438], ["N", "2i", 0.1864, 0.168, 0.6626], ["N", "2i", 0.2703, 0.8455, 0.046], ["N", "2i", 0.2871, 0.515, 0.6362]], "relaxed_in": "r²SCAN", "starting_structure": "a calculated one from the Alexandria database"}, "ground_state": {"method": "r²SCAN", "program": "dft", "energy_above_hull_meV_per_atom": 12, "magnetic_order": "antiferromagnetic"}, "notes_on_the_results": {"notes": ["At Np the calculation gives a quadrupole coupling eQVzz of +149.16 mm/s, from Vzz = +76.2 at 51° to its shortest bond (to N) and η = 0.16, with Vzz in 10²¹ V/m².", "No quadrupole coupling is given as a value, since the f shell may be partly filled, and this calculation can't be relied on for which of its orbitals are filled.", "No hyperfine field is given, since at Np it usually comes mostly from the 5f electrons' orbital moment, which needs spin–orbit coupling.", "The remaining notes are on the crystal's structure and ground state.", "The crystal's relaxation began in space group P2_1/m with 12 atoms in the primitive cell, and didn't keep that symmetry."]}, "run_times": {"this_property": ["r²SCAN single point with electric field gradients (24 atoms, 96 k-points, spin-polarised, 800 eV cutoff): 4.7 min on 16 vCPUs (Intel Xeon)."]}}